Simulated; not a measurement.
{"formula": "LaPdSbO6", "space_group": "P312", "property": "point defect", "of": {"defect": "Sb vacancy"}, "method": {"name": "HSE06 supercell at one k-point, with the atoms held where r²SCAN left them after a search in PBEsol, and corrected for its size", "program": "VASP 6.6.1, with our DFT code for the band gap and the permittivities, and pydefect 0.10.1 for the correction"}, "notes": ["Charges from +3 to −5 were calculated, in a supercell of 72 atoms whose images lie 10.5 Å apart. There, at one mean-value k-point, away from Γ, VASP relaxed 75 defect structures with PBEsol, and then, with r²SCAN, the best at each charge that the defect held. A relaxation stops, often at its first step in the second functional, once it is predicted to gain under 4 meV more in the first or 8 meV in the second, and that gain is counted. One that runs out of steps may have up to 50 meV left. The size correction (after Kumagai and Oba) uses a static permittivity of 12.9 to 15.3 by axis.", "The remaining notes are on the crystal's structure and ground state.", "In our tests on compounds of Rh, Ir, Pd, Pt or Au with oxygen or a halogen, the gap in r²SCAN was typically 30 to 50% narrower than HSE06's, which may itself be too wide."], "caution": "Some of these results are doubtful; see the notes after them.", "values": {"stable_charges": null, "transition_levels": null}, "structure": {"cell": {"a": 5.232, "c": 5.237}, "sites": [["La", "1a", 0, 0, 0], ["Pd", "1d", "1/3", "2/3", 0.5], ["Sb", "1f", "2/3", "1/3", 0.5], ["O", "6l", 0.3673, 0.0014, 0.7107]], "relaxed_in": "r²SCAN", "starting_structure": "a calculated one, made by putting other elements into a structure from the Materials Project or the Crystallography Open Database and relaxing it with the learned potential PET-OMat"}, "ground_state": {"method": "r²SCAN", "program": "our DFT code", "energy_above_hull_meV_per_atom": 0, "magnetic_order": "none"}, "notes_on_the_results": {"notes": ["VASP then ran HSE06 on ten of the defect's structures and on the perfect cell, with the atoms held. Those are the states that were stable in r²SCAN or might become so, and the hybrid hasn't tested any other charge. The valence-band top is the perfect cell's highest level, moved by r²SCAN's step from its k-point to the true top, and the gap of 3.6 eV is HSE06's by our DFT code. These values leave out spin–orbit coupling, which narrows the ground state's gap by 0.05 eV.", "Its levels in HSE06 aren't settled, since not every run finished soundly.", "Counting from the valence-band top, the study from r²SCAN's energies, in the same gap, has (+3/+2) at 0.51 eV; (+2/0) at 1.57 eV; (0/−1) at 1.89 eV; (−1/−2) at 2.04 eV; (−2/−3) at 2.37 eV; (−3/−4) at 2.79 eV; (−4/−5) at 2.93 eV.", "These further numbers aren't settled. By HSE06's own states, at +2, +1, 0, −1, −2, −3, −4 and −5, (+2/0) lies 1.68 eV above the valence-band top, (0/−2) lies 1.43 eV below the conduction-band bottom, (−2/−3) lies 1.40 eV below the conduction-band bottom, the metastable (−4/−5) lies 0.73 eV below the conduction-band bottom and (−3/−5) lies 0.65 eV below the conduction-band bottom."], "on_the_method": {"known_error": "This sort of defect wasn't checked systematically, but donors' levels deeper than 0.1 eV were 0.3 eV from measured ones on average, and anion vacancies' 0.5 eV."}}, "run_times": {"this_property": ["Our DFT code, r²SCAN single point (9 atoms, 81 k-points): 6 s on 4 vCPUs (AMD EPYC).", "Our DFT code, HSE06 single point with band energies (9 atoms, 81 k-points, bands at 7 k-points): 1.8 min on 16 vCPUs (AMD EPYC).", "Our DFT code, r²SCAN single point with band energies (9 atoms, 6×6×6 k-mesh, bands at 4 k-points): 10 s on 4 vCPUs (AMD EPYC).", "Our DFT code, r²SCAN DFPT Γ-point phonons, permittivity and Born charges with their ground state (9 atoms, 5×5×5 k-mesh, further k-points of its own for the field's response): 99 s on 4 vCPUs (Intel Xeon Platinum 8259CL).", "pydefect, finite-size charge corrections, 101 runs: 1 to 5 s each on 4 vCPUs, summing to 4.0 min.", "Its runs, timed or not, include those on the perfect crystal, and the semilocal search for the defect's structures."]}}